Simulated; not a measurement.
{"formula": "BaTi(PO4)2", "space_group": "C2/m", "property": "electronic permittivity and Born charges", "method": {"name": "HSE06 perturbation theory, with the ions held, on the structure from r²SCAN", "program": "dft", "known_error": "In our tests of HSE06 on 19 crystals without moments, the electronic permittivity was typically 2% from the measured one, and at worst 35% too low."}, "notes": ["The indices and the reflectance, at normal incidence, hold well below the gap and above the vibrations, and the polarisability is by Clausius and Mossotti's relation. A single permittivity is a mean over directions, and the single index and the reflectance follow from the mean electronic permittivity. The principal indices are listed lowest first, and the birefringence is their spread.", "Tensors have x along a and y in the plane of a and b, and a Born tensor is that of the atom at its site's listed position, with a row for each direction of the field. An element's sites are numbered in the structure's order.", "The structure's stability wasn't tested in HSE06.", "The remaining notes are on the crystal's structure and ground state.", "In a wide-gap oxide of Ti, V, Nb, Ta, Mo or W, the gap in r²SCAN is typically 0 to 15% below the measured edge of absorption, by our tests."], "values": {"electronic_permittivity": 3.11, "refractive_index": 1.76, "principal_refractive_indices": [1.732, 1.771, 1.791], "birefringence": 0.058, "reflectance_below_the_gap": 0.077, "electronic_polarisability_Å3_per_formula_unit": 16.4, "electronic_permittivity_tensor": [[3.2, 0, 0.04], [0, 3.14, 0], [0.04, 0, 3.01]], "born_charges_e": [{"site": "Ba", "mean": 2.76, "tensor": [[2.46, 0, 0.07], [0, 2.47, 0], [-0.2, 0, 3.35]]}, {"site": "Ti", "mean": 5.56, "tensor": [[6.38, 0, -0.98], [0, 5.65, 0], [0.8, 0, 4.66]]}, {"site": "P", "mean": 4.24, "tensor": [[4.47, 0, 0.86], [0, 4.63, 0], [-0.32, 0, 3.63]]}, {"site": "O1", "mean": -2.2, "tensor": [[-3.92, 0, -1.46], [0, -1.13, 0], [-1.11, 0, -1.55]]}, {"site": "O2", "mean": -1.8, "tensor": [[-1.68, 0, 0.15], [0, -1.49, 0], [0.49, 0, -2.24]]}, {"site": "O3", "mean": -2.2, "tensor": [[-1.64, -1.03, 0.46], [-0.98, -3.04, 0.94], [0.32, 0.6, -1.92]]}]}, "structure": {"cell": {"a": 8.294, "b": 5.205, "c": 7.739, "beta": 94.32}, "sites": [["Ba", "2a", 0, 0, 0], ["Ti", "2c", 0, 0, 0.5], ["P", "4i", 0.3655, 0, 0.7081], ["O", "4i", 0.2233, 0, 0.5696], ["O", "4i", 0.3158, 0, 0.8922], ["O", "8j", 0.03, 0.2591, 0.3204]], "relaxed_in": "r²SCAN", "starting_structure": "a calculated one from the Materials Project"}, "ground_state": {"method": "r²SCAN", "program": "dft", "energy_above_hull_meV_per_atom": 0, "magnetic_order": "none"}, "run_times": {"this_property": ["HSE06 single point (12 atoms, 18 k-points): 9 s on 16 vCPUs (AMD EPYC).", "HSE06 DFPT permittivity and Born charges with their ground state (12 atoms, 18 k-points, further k-points of its own for the field's response): 33 s on 16 vCPUs (AMD EPYC).", "Together these used 11 vCPU-minutes."]}}